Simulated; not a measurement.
{"formula": "C4H8Cl3MoO2", "space_group": "P-1", "property": "orbital make-up of the electronic states", "method": {"name": "r²SCAN+rVV10, with Löwdin's projections of the states", "program": "our DFT code", "known_error": "In our tests on 61 crystals, our DFT code and VASP agreed within 0.05 eV on a centre and 1 point on a share nine times in ten, but another choice of orbitals often changes a share by 10 to 60% of itself, and typically moves a centre by 0.1 eV, or by 0.3 for an early metal's d and 0.7 for a metal's p."}, "notes": ["Our DFT code projects the states on free atoms' orbitals, made orthogonal by Löwdin's method, and our own script averages over energy, so counts and shares are approximate.", "A shell's centre is the mean energy of the middle 80% of its filled states, over all its element's atoms, and its marks are the means around their 10% and 90% points. Its count includes its share of the bonds, so a formally empty shell has one too.", "Energies are from the valence-band top, and states are counted down to −12 eV. A shell may have gaps between its marks, so its centre is a mean and needn't be a level. Weight in a distant band can pull a mark far out, and the centre too.", "The shares of the highest filled and the lowest empty state are means over any states that are degenerate with them. Those within 0.3 eV can differ, since a flatter band nearby can outweigh that state.", "The rest of the states lies in shells that aren't named, such as most elements' outer s, or in no orbital, as between the atoms. Most metals' empty p shells aren't projected on, so their neighbours' counts and shares take in part of that weight.", "The remaining notes are on the crystal's structure and ground state.", "Without a U, the gap in r²SCAN+rVV10 of a compound with moments on an open d shell can be several times too narrow.", "r²SCAN+rVV10 can choose the wrong magnetic order, or give one to a crystal that really has none."], "caution": "Some of these results are doubtful; see the notes after them.", "values": {"filled_shells": {"Mo 4d": {"electrons_per_atom": 3.9, "centre_eV": -4.38, "lower_mark_eV": -6.0, "upper_mark_eV": -0.5}, "H 1s": {"electrons_per_atom": 0.7, "centre_eV": -5.51, "lower_mark_eV": -10.2, "upper_mark_eV": -2.4}, "C 2p": {"electrons_per_atom": 2.9, "centre_eV": -5.13, "lower_mark_eV": -9.0, "upper_mark_eV": -2.8}, "O 2p": {"electrons_per_atom": 4.4, "centre_eV": -4.97, "lower_mark_eV": -8.2, "upper_mark_eV": -2.0}, "Cl 3p": {"electrons_per_atom": 5.4, "centre_eV": -2.82, "lower_mark_eV": -4.7, "upper_mark_eV": -1.7}}, "shares_within_0.3_eV_of_the_valence_band_top_percent": {"Mo 4d": 56, "Cl 3p": 36, "O 2p": 4, "C 2p": 1, "H 1s": 1, "the rest": 2}, "shares_within_0.3_eV_of_the_conduction_band_bottom_percent": {"Mo 4d": 65, "O 2p": 17, "Cl 3p": 13, "C 2p": 1, "H 1s": 1, "the rest": 3}, "shares_of_the_highest_filled_state_percent": {"Mo 4d": 56, "Cl 3p": 35, "O 2p": 5, "C 2p": 2, "H 1s": 1, "the rest": 2}, "shares_of_the_lowest_empty_state_percent": {"Mo 4d": 73, "Cl 3p": 20, "O 2p": 3, "C 2p": 1, "the rest": 2}}, "structure": {"cell": {"a": 6.801, "b": 7.782, "c": 8.532, "alpha": 69.64, "beta": 86.51, "gamma": 86.74}, "sites": [["Mo", "2i", 0.0452, 0.4181, 0.252], ["H", "2i", 0.0234, 0.2014, 0.7063], ["H", "2i", 0.1096, 0.1217, 0.9152], ["H", "2i", 0.3495, 0.1613, 0.5898], ["H", "2i", 0.3547, 0.9747, 0.7807], ["H", "2i", 0.3641, 0.7774, 0.2801], ["H", "2i", 0.4291, 0.4996, 0.6148], ["H", "2i", 0.4394, 0.4835, 0.828], ["H", "2i", 0.4897, 0.8425, 0.0808], ["C", "2i", 0.1478, 0.1943, 0.7834], ["C", "2i", 0.3398, 0.1234, 0.7259], ["C", "2i", 0.4023, 0.4126, 0.7447], ["C", "2i", 0.4926, 0.2213, 0.7847], ["O", "2i", 0.1684, 0.4718, 0.3894], ["O", "2i", 0.1879, 0.3847, 0.7679], ["Cl", "2i", 0.1664, 0.8003, 0.5801], ["Cl", "2i", 0.1761, 0.6379, 0.9959], ["Cl", "2i", 0.2595, 0.1951, 0.206]], "relaxed_in": "r²SCAN+rVV10", "starting_structure": "a measured one from the Crystallography Open Database"}, "ground_state": {"method": "r²SCAN+rVV10", "program": "our DFT code", "energy_above_hull_meV_per_atom": 103, "magnetic_order": "antiferromagnetic"}, "notes_on_the_results": {"notes": ["What a shell has below the lowest energy that is counted, as in the 2s bands of N, O and F, is left out, so its count can be short. That limit may run through a band here, so the marks and centres of H 1s may depend on it."]}, "run_times": {"this_property": ["Our DFT code, r²SCAN+rVV10 single point with density of states (72 atoms, 36 k-points, 252-point k-mesh for the density of states, spin-polarised): 4.9 min on 16 vCPUs (AMD EPYC)."]}}